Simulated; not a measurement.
{"formula": "Bi4Ti3O12", "space_group": "Aea2", "property": "refractive index and optical absorption", "method": {"name": "r²SCAN by independent particles, moved to HSE06's gap, without excitons, local fields, phonons or spin–orbit coupling", "program": "dft", "known_error": "In our tests on 54 crystals with direct gaps over 1.2 eV, it missed the refractive index measured below the gap by 3% on average, while Abbe numbers were about a quarter too high, and absorption near the edge was often only half the measured."}, "notes": ["If p, d or f levels of Bi form a band edge, spin–orbit coupling mixes them, which can brighten a weak or forbidden transition, though not one that parity forbids.", "The onsets share the error of HSE06's gap. In our tests on 35 oxides of early transition metals to which it gave over 4 eV, HSE06's gap was always wider than the measured one, mostly an edge of absorption, by 1.0 eV on average.", "The remaining notes are on the crystal's structure and ground state.", "A crystal with this formula and space group has been made, but this one began from another, predicted structure, and needn't have the same arrangement of atoms.", "With spin–orbit coupling a gap in r²SCAN is usually too narrow, so it needn't be nearer the real one than the gap without."], "caution": "Some of these results are doubtful; see the notes after them.", "structure": {"cell": {"a": 33.125, "b": 5.444, "c": 5.53}, "sites": [["Bi", "8b", 0.0666, 0.0441, 0], ["Bi", "8b", 0.2118, 0.5064, 0.4657], ["Ti", "4a", 0, 0, 0.5583], ["Ti", "8b", 0.1281, 0.0224, 0.5563], ["O", "8b", 0.0044, 0.2405, 0.8503], ["O", "8b", 0.0589, 0.4882, 0.1072], ["O", "8b", 0.1158, 0.2561, 0.8342], ["O", "8b", 0.1177, 0.2716, 0.3359], ["O", "8b", 0.1814, 0.018, 0.5745], ["O", "8b", 0.2499, 0.2591, 0.259]], "relaxed_in": "r²SCAN", "starting_structure": "a calculated one from the Alexandria database"}, "values": {"refractive_index_at_long_wavelengths": 2.37, "electronic_permittivity": 5.62, "refractive_index_at_589_nm": 2.46, "refractive_index_at_589_nm_by_polarisation": {"along a": 2.45, "along b": 2.49, "along c": 2.43}, "birefringence_at_long_wavelengths": 0.041, "birefringence_at_589_nm": 0.052, "abbe_number": 22, "onset_of_direct_absorption_at_1_per_μm_eV": 4.48, "onset_above_band_gap_eV": 0.47, "onset_of_direct_absorption_at_10_per_μm_eV": 4.65, "direct_absorption_at_589_nm_per_μm": 0, "efficiency_of_an_ideal_solar_cell_0.5_μm_thick_by_direct_absorption_percent": 0.0}, "measured": ["Measured on Bi4Ti3O12 (phase not stated): refractive index 2.6725 (at 589 nm).", "Measured on Bi4Ti3O12 (phase not stated): refractive index 2.59 (single crystal)."], "ground_state": {"method": "r²SCAN", "program": "dft", "energy_above_hull_meV_per_atom": 14, "magnetic_order": "none"}, "notes_on_the_results": {"notes": ["Every transition is moved up by 0.86 eV, which makes the least direct gap 4.32 eV, as in HSE06. The band gap in HSE06 is 4.01 eV, and without phonons nothing is absorbed between the two.", "The transition across r²SCAN's least direct gap, at Γ, is forbidden or nearly so: its Kane energy 2|p|²/m is under 0.01 eV. The first transition at that point whose mean Kane energy is 1 eV or more lies 0.14 eV higher.", "The polarisations' onsets lie close together: their spread, from where one reaches 1 per μm to where all do, is 0.06 eV.", "Up to 11 eV, the mean ε₂, smoothed by 0.1 eV, has peaks of 9.9 at 5.7 eV and 9.1 at 7.7 eV.", "Spin–orbit coupling, which is left out, narrows the least direct gap by 0.35 eV, and may move the onsets by as much.", "The remaining notes are on the crystal's structure and ground state.", "The crystal lies 14 meV per atom above another structure of this formula, one from the Materials Project in space group Pc.", "The ground state's band edges weren't searched for again with spin–orbit coupling, so its gap with that may be too wide.", "Without spin–orbit coupling, a wide gap in r²SCAN of an oxide of Bi is typically within about 10% of the measured edge of absorption."]}, "run_times": {"this_property": ["HSE06 single point with band energies (38 atoms, 36 k-points, bands at 4 k-points): 86 s on 32 vCPUs (AMD EPYC).", "r²SCAN single point with independent-particle optics (38 atoms, 49 k-points, 307 bands, k·p interpolation between the k-points): 1.8 min on 16 vCPUs (AMD EPYC).", "r²SCAN single point with independent-particle optics (38 atoms, 49 k-points, 1 k-point for the optics, 88 empty bands): 45 s on 16 vCPUs (AMD EPYC).", "Together these used 86 vCPU-minutes."]}}